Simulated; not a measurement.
{"formula": "Ag4Mo2O9", "space_group": "P-1", "property": "electric field gradients and quadrupole couplings", "method": {"name": "r²SCAN", "program": "dft", "known_error": "In our tests on 74 crystals, none a known magnet or with a U, 83 quadrupole couplings lay typically 10% from the measured ones, but small ones can be far off, and in four salts with nearly degenerate d orbitals Fe's Mössbauer splittings were mostly 1.6 to 3 times too large."}, "notes": ["The gradients are for atoms at rest. Vzz is the tensor's principal value of largest size. A coupling is the size of eQVzz/h, for the isotope's tabulated quadrupole moment Q (Stone, IAEA, INDC(NDS)-0833, 2021). A site's number counts its element's sites in the structure's order.", "The gradients are those of the magnetic state, whose order, uneven filling of the orbitals or slight distortion can give a site a gradient or an asymmetry that the structure's symmetry forbids. Where it makes a site's atoms differ, the largest is given. An NQR line leaves out the hyperfine field of that order, which would split it.", "The remaining notes are on the crystal's structure and ground state.", "Without a U, r²SCAN can turn an insulating oxide or halide with moments into a metal.", "r²SCAN can give a metal moments that are too large, or that the real one lacks, and can choose the wrong order."], "caution": "Some of these results are doubtful; see the notes after them.", "values": {"sites": {"Ag1": {"Vzz_1e21_V_per_m2": -2.34, "asymmetry": 0.54}, "Ag2": {"Vzz_1e21_V_per_m2": -1.97, "asymmetry": 0.89}, "Ag3": {"Vzz_1e21_V_per_m2": -2.38, "asymmetry": 0.58}, "Ag4": {"Vzz_1e21_V_per_m2": -0.46, "asymmetry": 0.56}, "Mo1": {"Vzz_1e21_V_per_m2": 7.72, "asymmetry": 0.18, "isotope": "95Mo", "quadrupole_coupling_size_MHz": 4.11, "highest_NQR_line_MHz": 1.22}, "Mo2": {"Vzz_1e21_V_per_m2": 8.1, "asymmetry": 0.49, "isotope": "95Mo", "quadrupole_coupling_size_MHz": 4.31, "highest_NQR_line_MHz": 1.24}, "O1": {"Vzz_1e21_V_per_m2": -4.27, "asymmetry": 0.85, "Vzz_axis": "at 57° to its shortest bond (to Mo)", "isotope": "17O", "quadrupole_coupling_size_MHz": 2.64, "highest_NQR_line_MHz": 0.716}, "O2": {"Vzz_1e21_V_per_m2": 4.07, "asymmetry": 0.54, "Vzz_axis": "at 38° to its shortest bond (to Mo)", "isotope": "17O", "quadrupole_coupling_size_MHz": 2.52, "highest_NQR_line_MHz": 0.719}, "O3": {"Vzz_1e21_V_per_m2": -4.75, "asymmetry": 0.47, "Vzz_axis": "along c", "isotope": "17O", "quadrupole_coupling_size_MHz": 2.94, "highest_NQR_line_MHz": 0.847}, "O4": {"Vzz_1e21_V_per_m2": 3.2, "asymmetry": 0.92, "Vzz_axis": "at 41° to its shortest bond (to Mo)", "isotope": "17O", "quadrupole_coupling_size_MHz": 1.98, "highest_NQR_line_MHz": 0.53}, "O5": {"Vzz_1e21_V_per_m2": 4.25, "asymmetry": 0.61, "Vzz_axis": "at 46° to its shortest bond (to Mo)", "isotope": "17O", "quadrupole_coupling_size_MHz": 2.63, "highest_NQR_line_MHz": 0.742}, "O6": {"Vzz_1e21_V_per_m2": -3.78, "asymmetry": 0.45, "Vzz_axis": "along c", "isotope": "17O", "quadrupole_coupling_size_MHz": 2.34, "highest_NQR_line_MHz": 0.677}, "O7": {"Vzz_1e21_V_per_m2": 4.27, "asymmetry": 0.58, "Vzz_axis": "at 46° to its shortest bond (to Mo)", "isotope": "17O", "quadrupole_coupling_size_MHz": 2.64, "highest_NQR_line_MHz": 0.75}, "O8": {"Vzz_1e21_V_per_m2": -3.66, "asymmetry": 0.33, "Vzz_axis": "at 51° to its shortest bond (to Mo)", "isotope": "17O", "quadrupole_coupling_size_MHz": 2.27, "highest_NQR_line_MHz": 0.666}, "O9": {"Vzz_1e21_V_per_m2": -4.92, "asymmetry": 0.43, "Vzz_axis": "at 90° to its shortest bond (to Ag)", "isotope": "17O", "quadrupole_coupling_size_MHz": 3.04, "highest_NQR_line_MHz": 0.883}}}, "structure": {"cell": {"a": 5.434, "b": 5.47, "c": 14.694, "alpha": 92.82, "beta": 90.2, "gamma": 115.41}, "sites": [["Ag", "2i", 0.1478, 0.3778, 0.2504], ["Ag", "2i", 0.1456, 0.3265, 0.5035], ["Ag", "2i", 0.1412, 0.3368, 0.7503], ["Ag", "2i", 0.1693, 0.3309, 0.0004], ["Mo", "2i", 0.4815, 0.9924, 0.1399], ["Mo", "2i", 0.4926, 0.0156, 0.3605], ["O", "2i", 0.1945, 0.7025, 0.0898], ["O", "2i", 0.214, 0.7358, 0.4043], ["O", "2i", 0.2275, 0.0215, 0.2497], ["O", "2i", 0.2098, 0.9866, 0.5919], ["O", "2i", 0.2257, 0.0192, 0.9082], ["O", "2i", 0.283, 0.7648, 0.7487], ["O", "2i", 0.4724, 0.2796, 0.0927], ["O", "2i", 0.4866, 0.3122, 0.4139], ["O", "2i", 0.5039, 0.7467, 0.2482]], "relaxed_in": "r²SCAN", "starting_structure": "a calculated one from the Alexandria database"}, "ground_state": {"method": "r²SCAN", "program": "dft", "energy_above_hull_meV_per_atom": 51, "magnetic_order": "ferromagnetic", "kind_of_order_is_decided_in_this_method": false}, "notes_on_the_results": {"notes": ["By Löwdin's projections, O1's p orbital along the axis of Vzz holds 1.69 electrons, and the two across it 1.59 each on average; O3's p orbital along the axis of Vzz holds 1.74 electrons, and the two across it 1.63 each on average; O9's p orbital along the axis of Vzz holds 1.74 electrons, and the two across it 1.63 each on average. These counts move charge from anions to cations, so they compare only between sites with like neighbours, and to about 0.03 electron. In our tests an imbalance of under 0.2 electron followed the gradient poorly.", "At Ag1, Ag2, Ag3, Ag4, Mo1 and Mo2, a coarser mesh of k-points may change the gradient by up to a quarter, or by 0.04 × 10²¹ V/m² where it is small.", "Where the asymmetry is near 1, Vzz's sign and axis say little.", "The remaining notes are on the crystal's structure and ground state.", "The magnetic order is undecided, since the lowest states are too close to rank with confidence.", "The ground state's Fermi level lies about 0.8 eV below a gap of about 1.2 eV, with 4 holes between them for every 30 atoms."]}, "run_times": {"this_property": ["r²SCAN single point with electric field gradients, 2 runs (30 atoms, spin-polarised): 3.1 min (160 k-points) and 3.2 min (270 k-points) on 16 vCPUs (AMD EPYC).", "r²SCAN single point (30 atoms, 280 k-points, spin-polarised): 6.1 min on 16 vCPUs (AMD EPYC).", "Together these used 3.3 vCPU-hours."]}}